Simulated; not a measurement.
{"subject": "A step of wet etching: the Ge–O bond of GeCl(OH)₂–OGeH₃, attacked in water by HF, with 3 further water molecules", "context": "The cluster is a free molecule that stands for one site of GeO₂, with no lattice to hold it. The etchant is met in dilute HF. Clusters and etchants are crossed systematically, so this needn't be a workable etch, and one step's rate isn't a film's etch rate.", "cluster_smiles": "[OH][Ge:1]([OH])([Cl])[O:2][GeH3]", "etchant_smiles": "[FH:3]", "numbered_atoms": "1 is the centre, 2 leaves it, and 3 or an atom like it attacks. Protons on N, O, S and halogens are free to move, so the names are of the starting forms.", "total_charge": 0, "method": {"search": "A learned potential (OrbMol-v2), with a correction for the solvent that we fitted to DFT, searched at random for the complexes, intermediates and saddles, with protons passing directly or by way of the other molecules. It kept only paths on which the named etchant breaks the named bond, though a water may bind the centre too, and which leave the cluster's other bonds whole. So an attack by another of the molecules, on another bond or on a capping group may be faster. Most of that search ran on a quicker network that we taught to copy the potential, which then refined the lowest. All structures are closed shells, so no path by way of radicals, or of the solid's own electrons and holes, was searched.", "structures_and_vibrations": "B3LYP-D4 in PySCF, in a C-PCM continuum of water with SMD's radii (but at least 2 Å for metals), then converged the lowest candidates, followed each saddle downhill to both its ends by relaxations in short steps, and gave the vibrations, by differences of its forces. Its basis is def2-SVP on H to F, and def2-TZVP on heavier atoms without the main groups' f functions, with diffuse functions on N, chalcogens and halogens. Every structure, vibration and energy here is from DFT or beyond. ", "energies": "Final energies are single points by PySCF, in the def2-TZVPD basis with density fitting, in SMD's continuum of water at 25 °C, with SMD18's radii for Br and I and at least 2 Å for each metal. Elements past Kr have def2's scalar-relativistic core potentials, and there is no other relativity, no spin–orbit coupling and no counterpoise correction. The second continuum is C-PCM, with 1.2 times the van der Waals radii (1.32 Å for H, and at least 2.4 Å for metals) and no surface tensions. The values in a vacuum are on the same structures. There most ions with two or more negative charges don't bind their last electrons, which only the basis holds in. CCSD(T) is a composite estimate of its basis limit in a vacuum, with ωB97M-V's solvation energy added: Hartree–Fock in quadruple zeta, MP2's correlation extrapolated from triple and quadruple zeta (both by PySCF), and Psi4's DLPNO-CCSD(T) less its local MP2 in triple zeta, with its normal cut-offs, but for a tight one on pairs and looser ones on triples. The bases are jun-cc-pV(n+d)Z for H, B to F and Al to Cl, cc-pwCVnZ for the d block, and aug-cc-pwCVnZ less its highest diffuse shell for the heavier p block, with core potentials from Cu on. The d block's outer cores and the heavier p block's d shells are correlated, and other cores are frozen. On 14 small reactions of ours, the local approximation was 0.014 eV (0.6% of their mean size) from canonical CCSD(T) on average, and at most 0.04 eV (3%), and bound every complex a little too weakly.", "charges_and_bond_orders": "Charges, Wiberg's bond orders (both in intrinsic atomic orbitals) and frontier levels are ωB97M-V's in SMD. Atoms are numbered by their lines in that point's own structure, and angles are in degrees.", "free_energies": "A free energy adds to each method's energy the zero-point and thermal terms of a rigid rotor and harmonic oscillator, with Grimme's free-rotor entropy for soft modes, at 1 mol/L. Each state is the lowest arrangement that was found for it, with no symmetry number or entropy of conformers, so values are for one bond. Changes of conformer and of hydrogen bonds, the moves of protons away from an intermediate's centre or within the reactants' and products' complexes, and a metal's uptake of water are all taken to be fast.", "barriers_and_rates": "The barrier is the largest rise in free energy along the path, from the separate reactants, their complex, or any intermediate that is reached before that rise's top. B3LYP-D4, with estimated thermal terms, judges which minima off the path are so reached. But where such a minimum seemed deep enough to raise the barrier, and its way in lay within about 30 kJ/mol of that top, ωB97M-V at 25 °C settles it for all methods. Every method's barrier is along the path that is lowest by ωB97M-V, which needn't be its own lowest. Rates are Eyring's, with no tunnelling or recrossing. The continuum is that of pure water at 25 °C at every temperature, which is a rough stand-in for a hot or concentrated bath, and its own entropy is counted in the energy. Bringing molecules together costs a gas's entropy here, so a barrier from the separate reactants probably grows too fast with temperature, by roughly 15 kJ/mol in 100 K, and these rates give no reliable activation energy."}, "known_errors": "These calculations missed their check against measurements, in every method. On 31 measured rates of molecules in water, ωB97M-V's barriers are 13 kJ/mol (17%) off on average, which is over a hundredfold in rate. It orders 49 of 53 clearly different pairs of molecules' rates rightly, but its differences are about as far off as the measured ones are large. Against 19 etch rates of Si, Ge and their compounds, each taken as one site's barrier, it's 27 kJ/mol (30%) off, and orders only 16 of 21 clear pairs rightly, so it doesn't predict selectivities. Its 22 activation energies are 30 kJ/mol (51%) too low on average. No molecule tested an oxidation, fluoride's attack on Si, or any bond of Si or Ge but Si–O, and nothing tested HfO₂, ZrO₂, a low-k film or any III–V compound but AlN. In our own tests, three new searches in place of the one, with an earlier and less thorough way of following them up, moved 102 barriers by 4 kJ/mol (6%) on average, 13 of them by over 10, and by at most 26. Converging and vibrating the structures again in a triple-zeta basis on every atom moved 21 smaller cases' barriers by 1.2 kJ/mol (1.4%) on average, and by at most 4. The forces leave out the grid's response. Adding it, on a finer grid, moved 34 structures' free energies by 0.3 kJ/mol on average (0.4% of a typical barrier), and by at most 3.", "separate_reactants": {"about": "The zero of every level is the cluster alone at 1 mol/L, and the etchant together with its waters at 1 mol/L, each in the continuum.", "cluster": {"centre": "Ge2", "centre's_charge": 1.62, "centre's_neighbours": [{"atoms": "Ge2–O5", "group": "O(Ge), which leaves", "length_ang": 1.748, "bond_order": 0.82, "charge": -0.94, "hydrogen_bonds_accepted": 0}, {"atoms": "Ge2–O1", "group": "OH", "length_ang": 1.77, "bond_order": 0.79, "charge": -0.86, "hydrogen_bonds_accepted": 0, "angle_from_the_leaving_atom": 114}, {"atoms": "Ge2–O3", "group": "OH", "length_ang": 1.767, "bond_order": 0.79, "charge": -0.86, "hydrogen_bonds_accepted": 0, "angle_from_the_leaving_atom": 112}, {"atoms": "Ge2–Cl4", "group": "Cl", "length_ang": 2.179, "bond_order": 0.82, "charge": -0.36, "hydrogen_bonds_accepted": 0, "angle_from_the_leaving_atom": 109}], "highest_filled_eV": -10.974, "lowest_empty_eV": 0.401}, "etchant_with_its_waters": {"molecules": "HF + 3 H₂O", "highest_filled_eV": -11.694}}, "mechanism": "associative: the centre takes a new group, and the bond breaks afterwards", "lowest_path_found": [{"point": "the reactants' complex", "molecules": "Ge₂H₅O₃Cl + HF + 3 H₂O", "free_energy_at_25_C_kJ_per_mol": {"ωB97M-V": 21.0, "PBE0-D3(BJ)": 13.6, "r²SCAN-D4": 12.4, "LC-ωPBE-D3(BJ)": 18.3, "ωB97M-V in C-PCM": 29.0}, "energy_without_thermal_terms_by_ωB97M-V_kJ_per_mol": -35.9, "centre": "Ge2", "centre's_charge": 1.61, "centre's_neighbours": [{"atoms": "Ge2–O5", "group": "O(Ge), which leaves", "length_ang": 1.756, "bond_order": 0.79, "charge": -0.91, "hydrogen_bonds_accepted": 1}, {"atoms": "Ge2–O1", "group": "OH", "length_ang": 1.784, "bond_order": 0.74, "charge": -0.83, "hydrogen_bonds_accepted": 1, "angle_from_the_leaving_atom": 105}, {"atoms": "Ge2–O3", "group": "OH", "length_ang": 1.754, "bond_order": 0.84, "charge": -0.88, "hydrogen_bonds_accepted": 0, "angle_from_the_leaving_atom": 112}, {"atoms": "Ge2–Cl4", "group": "Cl", "length_ang": 2.167, "bond_order": 0.85, "charge": -0.34, "hydrogen_bonds_accepted": 0, "angle_from_the_leaving_atom": 110}]}, {"point": "saddle 1", "what": "Between the two ends of its descents, Ge2–F7 forms, H16 moves from F7 to O9 and H19 moves from O9 to O8.", "unstable_mode_per_cm": "149i", "that_mode_mostly_changes": ["Ge2–F7", "F7–H16", "O9–H16", "O8–H19"], "free_energy_at_25_C_kJ_per_mol": {"ωB97M-V": 32.4, "PBE0-D3(BJ)": 33.2, "r²SCAN-D4": 24.3, "LC-ωPBE-D3(BJ)": 35.2, "ωB97M-V in C-PCM": 35.0}, "energy_without_thermal_terms_by_ωB97M-V_kJ_per_mol": -25.9, "centre": "Ge2", "centre's_charge": 1.6, "centre's_neighbours": [{"atoms": "Ge2–O5", "group": "O(Ge), which leaves", "length_ang": 1.764, "bond_order": 0.77, "charge": -0.91, "hydrogen_bonds_accepted": 1}, {"atoms": "Ge2–O1", "group": "OH", "length_ang": 1.778, "bond_order": 0.78, "charge": -0.86, "hydrogen_bonds_accepted": 0, "angle_from_the_leaving_atom": 117}, {"atoms": "Ge2–O3", "group": "OH", "length_ang": 1.786, "bond_order": 0.75, "charge": -0.82, "hydrogen_bonds_accepted": 1, "angle_from_the_leaving_atom": 115}, {"atoms": "Ge2–Cl4", "group": "Cl", "length_ang": 2.197, "bond_order": 0.8, "charge": -0.39, "hydrogen_bonds_accepted": 0, "angle_from_the_leaving_atom": 103}, {"atoms": "Ge2–F7", "group": "F", "length_ang": 2.415, "bond_order": 0.15, "charge": -0.62, "hydrogen_bonds_accepted": 1, "angle_from_the_leaving_atom": 84}], "other_changing_bonds": [{"atoms": "F7–H16", "length_ang": 1.219, "bond_order": 0.34}, {"atoms": "O8–H19", "length_ang": 1.513, "bond_order": 0.2}, {"atoms": "O9–H16", "length_ang": 1.139, "bond_order": 0.49}, {"atoms": "O9–H19", "length_ang": 1.038, "bond_order": 0.63}]}, {"point": "intermediate 1", "what": "an adduct", "molecules": "Ge₂H₅O₃ClF⁻ + H₃O⁺ + 2 H₂O", "free_energy_at_25_C_kJ_per_mol": {"ωB97M-V": 12.4, "PBE0-D3(BJ)": 13.9, "r²SCAN-D4": 3.2, "LC-ωPBE-D3(BJ)": 18.3, "ωB97M-V in C-PCM": 16.4}, "energy_without_thermal_terms_by_ωB97M-V_kJ_per_mol": -58.7, "centre": "Ge2", "centre's_charge": 1.65, "centre's_neighbours": [{"atoms": "Ge2–O5", "group": "O(Ge), which leaves", "length_ang": 1.793, "bond_order": 0.71, "charge": -0.9, "hydrogen_bonds_accepted": 1}, {"atoms": "Ge2–O1", "group": "OH", "length_ang": 1.807, "bond_order": 0.71, "charge": -0.83, "hydrogen_bonds_accepted": 1, "angle_from_the_leaving_atom": 116}, {"atoms": "Ge2–O3", "group": "OH", "length_ang": 1.793, "bond_order": 0.76, "charge": -0.86, "hydrogen_bonds_accepted": 0, "angle_from_the_leaving_atom": 120}, {"atoms": "Ge2–Cl4", "group": "Cl", "length_ang": 2.4, "bond_order": 0.54, "charge": -0.54, "hydrogen_bonds_accepted": 0, "angle_from_the_leaving_atom": 93}, {"atoms": "Ge2–F7", "group": "F", "length_ang": 1.85, "bond_order": 0.48, "charge": -0.61, "hydrogen_bonds_accepted": 1, "angle_from_the_leaving_atom": 92}]}, {"point": "saddle 2", "what": "Between the two ends of its descents, H19 moves from O9 to O5.", "unstable_mode_per_cm": "411i", "that_mode_mostly_changes": ["O9–H19", "O5–H19"], "free_energy_at_25_C_kJ_per_mol": {"ωB97M-V": 13.7, "PBE0-D3(BJ)": 15.9, "r²SCAN-D4": 5.3, "LC-ωPBE-D3(BJ)": 17.7, "ωB97M-V in C-PCM": 15.8}, "energy_without_thermal_terms_by_ωB97M-V_kJ_per_mol": -47.1, "centre": "Ge2", "centre's_charge": 1.66, "centre's_neighbours": [{"atoms": "Ge2–O5", "group": "OH(Ge), which leaves", "length_ang": 1.837, "bond_order": 0.61, "charge": -0.81, "hydrogen_bonds_accepted": 0}, {"atoms": "Ge2–O1", "group": "OH", "length_ang": 1.789, "bond_order": 0.77, "charge": -0.86, "hydrogen_bonds_accepted": 0, "angle_from_the_leaving_atom": 119}, {"atoms": "Ge2–O3", "group": "OH", "length_ang": 1.801, "bond_order": 0.72, "charge": -0.83, "hydrogen_bonds_accepted": 1, "angle_from_the_leaving_atom": 116}, {"atoms": "Ge2–Cl4", "group": "Cl", "length_ang": 2.356, "bond_order": 0.6, "charge": -0.51, "hydrogen_bonds_accepted": 0, "angle_from_the_leaving_atom": 90}, {"atoms": "Ge2–F7", "group": "F", "length_ang": 1.829, "bond_order": 0.5, "charge": -0.62, "hydrogen_bonds_accepted": 0, "angle_from_the_leaving_atom": 88}], "other_changing_bonds": [{"atoms": "O5–H19", "length_ang": 1.165, "bond_order": 0.46}, {"atoms": "O9–H19", "length_ang": 1.255, "bond_order": 0.38}]}, {"point": "intermediate 2", "what": "an adduct", "molecules": "Ge₂H₆O₃ClF + 3 H₂O", "free_energy_at_25_C_kJ_per_mol": {"ωB97M-V": 9.2, "PBE0-D3(BJ)": 15.8, "r²SCAN-D4": 8.4, "LC-ωPBE-D3(BJ)": 13.5, "ωB97M-V in C-PCM": 8.1}, "energy_without_thermal_terms_by_ωB97M-V_kJ_per_mol": -55.3, "centre": "Ge2", "centre's_charge": 1.62, "centre's_neighbours": [{"atoms": "Ge2–O5", "group": "OH(Ge), which leaves", "length_ang": 1.95, "bond_order": 0.45, "charge": -0.79, "hydrogen_bonds_accepted": 0}, {"atoms": "Ge2–O1", "group": "OH", "length_ang": 1.799, "bond_order": 0.72, "charge": -0.83, "hydrogen_bonds_accepted": 1, "angle_from_the_leaving_atom": 88}, {"atoms": "Ge2–O3", "group": "OH", "length_ang": 1.788, "bond_order": 0.75, "charge": -0.86, "hydrogen_bonds_accepted": 0, "angle_from_the_leaving_atom": 86}, {"atoms": "Ge2–Cl4", "group": "Cl", "length_ang": 2.196, "bond_order": 0.8, "charge": -0.38, "hydrogen_bonds_accepted": 0, "angle_from_the_leaving_atom": 91}, {"atoms": "Ge2–F7", "group": "F", "length_ang": 1.846, "bond_order": 0.51, "charge": -0.63, "hydrogen_bonds_accepted": 0, "angle_from_the_leaving_atom": 177}]}, {"point": "saddle 3", "what": "Between the two ends of its descents, Ge2–O5 breaks.", "unstable_mode_per_cm": "50i", "that_mode_mostly_changes": ["Ge2–O5"], "free_energy_at_25_C_kJ_per_mol": {"ωB97M-V": 31.7, "PBE0-D3(BJ)": 37.3, "r²SCAN-D4": 30.5, "LC-ωPBE-D3(BJ)": 39.2, "ωB97M-V in C-PCM": 29.2}, "energy_without_thermal_terms_by_ωB97M-V_kJ_per_mol": -33.8, "centre": "Ge2", "centre's_charge": 1.64, "centre's_neighbours": [{"atoms": "Ge2–O5", "group": "OH(Ge), which leaves", "length_ang": 2.619, "bond_order": 0.13, "charge": -0.82, "hydrogen_bonds_accepted": 1}, {"atoms": "Ge2–O1", "group": "OH", "length_ang": 1.758, "bond_order": 0.82, "charge": -0.86, "hydrogen_bonds_accepted": 0, "angle_from_the_leaving_atom": 81}, {"atoms": "Ge2–O3", "group": "OH", "length_ang": 1.762, "bond_order": 0.8, "charge": -0.84, "hydrogen_bonds_accepted": 1, "angle_from_the_leaving_atom": 82}, {"atoms": "Ge2–Cl4", "group": "Cl", "length_ang": 2.161, "bond_order": 0.86, "charge": -0.32, "hydrogen_bonds_accepted": 0, "angle_from_the_leaving_atom": 81}, {"atoms": "Ge2–F7", "group": "F", "length_ang": 1.781, "bond_order": 0.58, "charge": -0.59, "hydrogen_bonds_accepted": 0, "angle_from_the_leaving_atom": 178}]}, {"point": "the products' complex", "molecules": "GeH₃O₃ClF⁻ + GeH₅O⁺ + 2 H₂O", "free_energy_at_25_C_kJ_per_mol": {"ωB97M-V": 8.7, "PBE0-D3(BJ)": 12.0, "r²SCAN-D4": 2.7, "LC-ωPBE-D3(BJ)": 14.3, "ωB97M-V in C-PCM": 7.7}, "energy_without_thermal_terms_by_ωB97M-V_kJ_per_mol": -52.9, "centre": "Ge2", "centre's_charge": 1.67, "centre's_neighbours": [{"atoms": "Ge2–O5", "group": "OH₂(Ge), which leaves", "length_ang": 3.8, "bond_order": 0, "charge": -0.7, "hydrogen_bonds_accepted": 0}, {"atoms": "Ge2–O1", "group": "OH", "length_ang": 1.792, "bond_order": 0.75, "charge": -0.87, "hydrogen_bonds_accepted": 0}, {"atoms": "Ge2–O3", "group": "OH", "length_ang": 1.814, "bond_order": 0.68, "charge": -0.81, "hydrogen_bonds_accepted": 1}, {"atoms": "Ge2–Cl4", "group": "Cl", "length_ang": 2.396, "bond_order": 0.55, "charge": -0.55, "hydrogen_bonds_accepted": 0}, {"atoms": "Ge2–F7", "group": "F", "length_ang": 1.82, "bond_order": 0.51, "charge": -0.63, "hydrogen_bonds_accepted": 0}, {"atoms": "Ge2–O9", "group": "OH", "length_ang": 1.803, "bond_order": 0.71, "charge": -0.83, "hydrogen_bonds_accepted": 1}]}], "barrier": {"at_25_C_kJ_per_mol": {"ωB97M-V": 32.4, "PBE0-D3(BJ)": 37.3, "r²SCAN-D4": 30.5, "LC-ωPBE-D3(BJ)": 39.2, "ωB97M-V in C-PCM": 35.0}, "range_over_the_methods_kJ_per_mol": 8.7, "that_range_as_percent_of_ωB97M-V's_barrier": 27, "by_ωB97M-V_it_runs": "from the separate reactants to saddle 1", "its_parts_by_ωB97M-V_kJ_per_mol": {"energy_in_a_vacuum": -33.1, "the_continuum": 7.3, "zero_point_energy": 4.3, "thermal_enthalpy": -1.9, "minus_T_times_entropy": 55.9}, "the_same_rise_by_the_structures'_B3LYP-D4_kJ_per_mol": 30.8}, "rates": [{"celsius": 25, "barrier_by_ωB97M-V_kJ_per_mol": 32.4, "log10_of_the_rate_per_second_with_1_mol_per_L_of_etchant": {"ωB97M-V": 7.1, "PBE0-D3(BJ)": 6.3, "r²SCAN-D4": 7.5, "LC-ωPBE-D3(BJ)": 5.9, "ωB97M-V in C-PCM": 6.7}, "log10_of_the_dilute_rate_constant_from_the_separate_reactants_by_ωB97M-V_L_per_mol_s": 7.1}, {"celsius": 80, "barrier_by_ωB97M-V_kJ_per_mol": 43.3, "log10_of_the_rate_per_second_with_1_mol_per_L_of_etchant": {"ωB97M-V": 6.5, "PBE0-D3(BJ)": 5.8, "r²SCAN-D4": 6.8, "LC-ωPBE-D3(BJ)": 5.5, "ωB97M-V in C-PCM": 6.1}}], "net_reaction": {"about": "That bond's reaction with the neutral reagent, between separate molecules in the continuum with no explicit water, each at 1 mol/L but for water, which is pure. Against eight measured equilibria, ωB97M-V's net reactions are 28 kJ/mol (109%) too favourable for the four in which HF replaces a borate's OH, and 6 (47%) off on average for the rest. Against the NBS tables (Wagman et al., J. Phys. Chem. Ref. Data 11, Suppl. 2, 1982), ωB97M-V in SMD hydrates a lone HF 14 kJ/mol (43%) too weakly, and a water 4 kJ/mol (16%) too strongly, which by itself makes the side with HF too high.", "smiles": "F + [OH][Ge]([OH])([Cl])[O][GeH3] >> [OH][GeH3] + [OH][Ge]([OH])([F])[Cl]", "free_energy_at_25_C_kJ_per_mol": {"ωB97M-V": -18.7, "PBE0-D3(BJ)": -17.5, "r²SCAN-D4": -21.9, "LC-ωPBE-D3(BJ)": -17.2, "CCSD(T)": -13.1, "ωB97M-V in C-PCM": -14.1}, "energy_without_thermal_terms_by_ωB97M-V_kJ_per_mol": -10.3}, "other_saddles_or_held_points": {"about": "These are the structures' own B3LYP-D4 energies, with no thermal terms, above the reactants' complex. None is on the paths above.", "list": [{"between": ["intermediate 2", "an adduct"], "is_a_saddle": true, "energy_kJ_per_mol": 26.0, "changing_bonds_ang": ["Ge–O 2.81"]}, {"between": ["the products' complex", "an adduct"], "is_a_saddle": true, "energy_kJ_per_mol": 36.1, "changing_bonds_ang": ["Ge–O 2.54"]}]}, "starts_in_the_search": 9756, "series": ["Ge–OGeH₃, with OH or Cl on the centre, in which what changes is the number of Cl groups on the centre", "GeCl(OH)₂–OGeH₃ with each etchant"], "structures_ang": {"the separate cluster": ["O -0.994 -0.337 2.290", "Ge -0.953 -0.440 0.524", "O -1.861 -1.930 0.244", "Cl -1.999 1.265 -0.340", "O 0.660 -0.528 -0.144", "Ge 1.703 0.729 -0.987", "H -0.511 0.433 2.636", "H -1.885 -2.186 -0.693", "H 1.731 1.970 -0.084", "H 1.052 1.004 -2.349", "H 3.057 0.020 -1.094"], "the reactants' complex": ["O 0.820 -1.177 -1.666", "Ge -0.893 -0.702 -1.507", "O -1.871 -1.798 -0.547", "Cl -1.822 -0.661 -3.464", "O -0.867 0.920 -0.834", "Ge 0.167 2.372 -1.318", "F -0.633 -2.754 1.524", "O -1.359 0.995 1.875", "O 2.348 -0.396 0.519", "O 0.475 -0.850 2.338", "H 0.949 -2.089 -1.978", "H -1.385 -2.171 0.246", "H 0.634 2.115 -2.755", "H -0.796 3.556 -1.184", "H 1.317 2.410 -0.305", "H -0.068 -1.818 1.946", "H -1.151 1.891 2.181", "H -1.258 1.025 0.894", "H 1.876 -0.674 -0.299", "H 2.493 0.557 0.408", "H -0.191 -0.103 2.239", "H 1.214 -0.646 1.685"], "saddle 1": ["O -1.834 1.070 -2.255", "Ge -0.809 -0.176 -1.507", "O 0.913 -0.286 -1.965", "Cl -1.545 -1.946 -2.582", "O -1.144 -0.563 0.181", "Ge -2.550 0.029 1.209", "F 0.105 1.871 -0.611", "O 1.154 -0.949 1.622", "O 1.431 1.561 1.312", "O 2.471 -2.105 -0.505", "H -1.564 1.936 -1.904", "H 1.347 0.546 -1.705", "H -3.835 -0.432 0.509", "H -2.296 -0.674 2.546", "H -2.436 1.557 1.295", "H 0.774 1.742 0.400", "H 1.744 -1.398 0.968", "H 0.276 -0.950 1.171", "H 1.382 0.542 1.504", "H 1.045 2.018 2.078", "H 1.969 -1.518 -1.115", "H 3.402 -1.876 -0.646"], "intermediate 1": ["O 0.611 1.528 1.590", "Ge 0.089 -0.199 1.501", "O 0.491 -1.436 2.736", "Cl -1.910 0.360 2.704", "O -0.821 -0.667 0.030", "Ge -2.377 -1.641 -0.095", "F 1.705 -0.578 0.682", "O 0.053 0.557 -2.047", "O 2.348 -0.590 -1.935", "O 0.582 2.760 -0.868", "H -0.028 2.035 2.118", "H -0.208 -1.472 3.408", "H -3.543 -0.647 -0.081", "H -2.215 -2.341 -1.451", "H -2.394 -2.615 1.088", "H 0.666 2.392 0.048", "H 0.961 0.098 -2.157", "H -0.372 0.051 -1.261", "H 2.241 -0.706 -0.963", "H 2.393 -1.487 -2.302", "H 0.268 1.490 -1.657", "H 1.460 3.110 -1.090"], "saddle 2": ["O 1.541 3.217 -0.123", "Ge 1.141 1.474 -0.091", "O 2.353 0.143 -0.056", "Cl 1.009 1.388 -2.442", "O -0.621 0.967 0.032", "Ge -1.622 0.952 1.622", "F 1.201 1.529 1.737", "O -0.531 -2.801 -0.962", "O -1.612 -0.520 -1.596", "O 1.103 -2.085 1.092", "H 1.584 3.542 -1.037", "H 2.609 -0.119 -0.956", "H -1.532 2.373 2.174", "H -1.023 -0.133 2.519", "H -3.004 0.587 1.071", "H 0.048 -2.588 -0.182", "H -1.221 -1.435 -1.392", "H -1.172 -3.454 -0.640", "H -1.075 0.279 -0.791", "H -1.333 -0.294 -2.499", "H 1.601 -1.320 0.724", "H 0.555 -1.701 1.794"], "intermediate 2": ["O -0.308 -1.884 -0.323", "Ge -1.228 -1.345 1.126", "O -2.711 -0.348 1.065", "Cl -0.303 -1.771 3.071", "O -0.263 0.346 1.013", "Ge -0.885 2.011 0.437", "F -2.194 -2.917 1.158", "O 2.643 0.731 -1.674", "O 2.295 0.222 0.950", "O 0.202 -0.217 -2.446", "H -0.575 -2.783 -0.577", "H -3.502 -0.912 1.078", "H -1.763 2.528 1.577", "H 0.422 2.787 0.257", "H -1.637 1.757 -0.870", "H -0.027 -0.805 -1.686", "H 2.503 0.399 -0.009", "H 2.684 1.686 -1.834", "H 0.760 0.268 1.005", "H 2.613 -0.677 1.123", "H 1.752 0.449 -2.009", "H -0.476 0.476 -2.433"], "saddle 3": ["O -0.046 -2.109 -0.810", "Ge -1.442 -1.055 -0.634", "O -1.796 -0.315 0.925", "Cl -2.074 0.038 -2.387", "O 0.443 0.763 -0.671", "Ge 1.248 1.350 -2.217", "F -2.702 -2.314 -0.644", "O -1.129 2.281 0.900", "O 0.063 -1.061 2.903", "O 1.840 -0.993 0.855", "H 0.739 -1.790 -0.300", "H 1.342 -1.069 1.709", "H 0.322 2.460 -2.720", "H 1.325 0.155 -3.178", "H 2.637 1.861 -1.807", "H -1.639 0.673 0.954", "H -1.738 2.826 0.378", "H -0.451 1.958 0.257", "H -0.141 -1.944 3.249", "H -0.671 -0.857 2.280", "H 1.096 0.309 -0.087", "H 2.773 -1.167 1.044"], "the products' complex": ["O -1.813 -2.519 -1.789", "Ge -1.566 -1.017 -0.845", "O -0.739 0.401 -1.617", "Cl -3.683 -0.149 -1.552", "O 1.504 1.218 -0.683", "Ge 2.883 -0.059 -0.906", "F 0.067 -1.613 -0.306", "O 1.152 1.934 1.703", "O -2.082 -0.918 0.880", "O -0.421 0.077 2.815", "H -2.676 -2.503 -2.234", "H -1.366 1.053 -1.969", "H 2.892 -0.869 0.389", "H 2.438 -0.812 -2.156", "H 4.113 0.830 -1.095", "H 0.555 1.259 2.135", "H 1.349 1.539 0.301", "H 0.686 2.783 1.771", "H -1.010 -0.308 2.120", "H -2.989 -0.578 0.954", "H 0.104 -0.669 3.143", "H 0.601 0.922 -1.058"]}, "run_times": ["search by a learned potential (OrbMol-v2) plus a model of solvation, 3 runs (11 to 22 atoms): 62 to 1,059 s each on 16 vCPUs (AMD EPYC).", "convergence of saddles, with the descents to their ends, by B3LYP-D4 in C-PCM water, in PySCF, 5 runs (22 atoms): 453 to 761 s each on 8 vCPUs (AMD EPYC).", "relaxation of the lowest candidates by B3LYP-D4 in C-PCM water, in PySCF, 4 runs (22 atoms): 398 to 568 s each on 8 vCPUs (AMD EPYC).", "vibrations by B3LYP-D4 in C-PCM water, in PySCF, 8 runs (11 to 22 atoms): 120 to 892 s each on 16 vCPUs (AMD EPYC, Intel Xeon).", "def2-TZVPD single points in PySCF, in four functionals in SMD water, and in ωB97M-V also in C-PCM and a vacuum, 14 runs (2 to 22 atoms): 11 to 911 s each on 4 vCPUs (AMD EPYC, Intel Xeon).", "relaxation of the lowest candidates by B3LYP-D4 in C-PCM water, in PySCF, 5 runs (2 to 11 atoms): 12 to 314 s each on 4 vCPUs (AMD EPYC).", "vibrations by B3LYP-D4 in C-PCM water, in PySCF, 4 runs (2 to 11 atoms): 7 to 113 s each on 4 vCPUs (AMD EPYC).", "search by a learned potential (OrbMol-v2) plus a model of solvation, 3 runs (2 to 7 atoms): 11 to 111 s each on 4 vCPUs (AMD EPYC)."]}